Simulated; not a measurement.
{"formula": "Ba(NH2)2", "space_group": "I4_1/amd", "property": "elastic stiffness", "method": {"name": "r²SCAN, from the stresses under strains of about 1% with the atoms relaxed, at 0 K", "program": "dft", "known_error": "In our tests of r²SCAN on semiconductors and insulators without moments, the bulk modulus was typically 6% from the measured one (167 crystals), and the shear modulus 4%, mostly too high (57)."}, "notes": ["The constants are the independent ones, in Voigt's notation, with x along a and y in the plane of a and b.", "The remaining notes are on the crystal's structure and ground state.", "The gap in r²SCAN is typically 20 to 30% too narrow, by our tests."], "caution": "Some of these results are doubtful; see the notes after them.", "structure": {"origin_choice": 2, "cell": {"a": 5.842, "c": 11.877}, "sites": [["Ba", "4a", 0, 0.75, 0.125], ["N", "8e", 0, 0.25, 0.1098], ["H", "16h", 0, 0.1126, 0.5866]], "relaxed_in": "r²SCAN", "starting_structure": "a calculated one, made by putting other elements into a structure from the Materials Project or the Crystallography Open Database and relaxing it with the learned potential PET-OMat"}, "values": {"bulk_modulus_GPa": null, "shear_modulus_GPa": null, "young_modulus_GPa": null, "poisson_ratio": null, "elastically_stable": null, "elastic_constants_GPa": {"C11": 59.8, "C12": 6.1, "C13": 7.6, "C33": 25.5, "C44": 0.5, "C66": 0.4}, "density_g_per_cm3": 2.78}, "measured": ["Measured on Ba(NH2)2 (Cc): density 3.38 g/cm³ (pycnometry)."], "ground_state": {"method": "r²SCAN", "program": "dft", "energy_above_hull_meV_per_atom": 16, "magnetic_order": "none"}, "notes_on_the_results": {"notes": ["Hill's mean would give a bulk modulus of 19.5 GPa and a shear modulus of 4.6 GPa. Those may be far off, and don't count as results, since the strain ε₆ costs too little to tell whether the crystal is mechanically stable.", "The remaining notes are on the crystal's structure and ground state.", "The crystal lies 16 meV per atom above another structure of this formula, one from our own calculations in space group P-1."]}, "run_times": {"this_property": ["r²SCAN relaxation in a fixed cell for the elastic constants, 4 runs (14 atoms, 5×5×5 k-mesh): from 6 s (4 steps) to 12 s (5 steps) on 16 vCPUs (Intel Xeon), summing to 34 s.", "r²SCAN relaxation in a fixed cell for the elastic constants (14 atoms, 5×5×5 k-mesh, 3 steps): 12 s on 4 vCPUs (Intel Xeon).", "Together these used 9.9 vCPU-minutes."]}}